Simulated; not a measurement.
{"formula": "CaPdPb", "space_group": "Pnma", "property": "relaxed structure and formation energy", "method": {"name": "r²SCAN", "program": "dft", "known_error": "On alloys and other crystals with few anions or none in our tests, it missed measured formation enthalpies by 0.05 eV per atom and volumes by 1.5% on average. Its competing phases and elements may have used one too. Put on one zero, their energies agreed within 0.13 meV per atom in nine of ten, but about one magnetic run in fifty ended in another state."}, "notes": ["A learned potential took the relaxation's first steps, and DFT finished it. No distortion of lower symmetry was looked for, except any that an order of spins or orbitals brings, so the crystal may be unstable against one.", "The values with spin–orbit coupling rest on a further run, with no atom moved. All the others leave it out.", "The hull is built from a list of measured and predicted phases of these elements, in the same method. Most of those were relaxed by a learned potential and then loosely by DFT, which in a few left the potential's cell as it was.", "In our tests the cohesive energies of 22 transition metals missed by 0.4 eV per atom on average, and a compound carries its elements' errors in proportion.", "Without spin–orbit coupling, which lowers free atoms of Tl, Pb, Bi and Po, the cohesive energy is too high.", "The states at the Fermi level are averaged over about 0.1 eV.", "The formation energy is relative to fcc Ca, fcc Pd (ferromagnetic in r²SCAN, unlike the real metal; the moments lower it by about 10 meV per atom) and fcc Pb."], "structure": {"cell": {"a": 7.367, "b": 4.729, "c": 8.198}, "sites": [["Ca", "4c", 0.018, 0.25, 0.195], ["Pd", "4c", 0.2858, 0.25, 0.9015], ["Pb", "4c", 0.1774, 0.25, 0.5777]], "relaxed_in": "r²SCAN", "before_relaxation": {"source": "a calculated one from the Materials Project", "space_group": "Pnma", "cell": {"a": 7.361, "b": 4.792, "c": 8.334}, "sites": [["Ca", "4c", 0.0191, 0.25, 0.1951], ["Pd", "4c", 0.2827, 0.25, 0.9037], ["Pb", "4c", 0.178, 0.25, 0.5793]]}}, "values": {"formation_energy_eV_per_atom": -0.698, "energy_above_hull_meV_per_atom": 0, "cohesive_energy_eV_per_atom": 3.7, "band_gap_eV": 0.0, "states_at_fermi_level_per_eV_per_atom": 0.43, "unenhanced_sommerfeld_coefficient_mJ_per_K2_per_mol_of_atoms": 1.02, "density_g_per_cm3": 8.23, "volume_Å3_per_atom": 23.8, "magnetic_order": "none", "formation_energy_with_spin_orbit_eV_per_atom": -0.7, "band_gap_with_spin_orbit_eV": 0.0, "states_at_fermi_level_with_spin_orbit_per_eV_per_atom": 0.46, "dimensions_of_bonding": 3, "is_polar": false, "nearest_neighbours_Å": {"Pd–Pb": 2.77, "Ca–Pd": 3.11}, "neighbours": {"Ca": "6 Pd at 3.11 to 3.72 Å, 6 Pb at 3.34 to 3.40 Å and 2 Ca at 3.79 Å", "Pd": "4 Pb (1 at 2.77, 2 at 2.78 and 1 at 2.89 Å) and 5 Ca (1 at 3.11, 2 at 3.25 and 2 at 3.35 Å)", "Pb": "4 Pd (1 at 2.77, 2 at 2.78 and 1 at 2.89 Å) and 6 Ca at 3.34 to 3.40 Å"}, "shortest_distances_of_other_pairs_Å": {"Pb–Pb": 3.75}, "lowest_mixture_of_other_formulas": [{"formula": "Ca4Pd4Pb3", "space_group": "C2/c", "share_of_atoms": 0.733, "formation_energy_eV_per_atom": -0.691, "structure_is_by_analogy": true}, {"formula": "CaPdPb2", "space_group": "Cmcm", "share_of_atoms": 0.267, "formation_energy_eV_per_atom": -0.558, "structure_is_by_analogy": true}], "energy_above_that_mixture_meV_per_atom": -43}, "measured": ["Measured on CaPdPb (P-62m): volume 23.00 Å³/atom (diffraction)."], "notes_on_the_results": {"notes": ["Another structure of this formula, a measured one (COD 1527554) in space group P-62m, lies 8 meV per atom above the crystal.", "The relaxed crystal is itself among the listed phases, one from the Materials Project, and the Materials Project or the COD lists a sample in its space group.", "No lower state came from starting with parallel spins."]}, "run_times": {"relaxation_and_ground_state": ["r²SCAN single point, 4 runs (12 atoms): from 15 s (120 k-points, light settings) to 24 s (120 k-points, spin-polarised, light settings) on 4 vCPUs (AMD EPYC), summing to 79 s.", "r²SCAN single point (12 atoms, 320 k-points): 12 s on 16 vCPUs (AMD EPYC).", "r²SCAN relaxation, 2 runs (12 atoms): 19 s (144 k-points, 5 steps) and 25 s (320 k-points, 4 steps) on 16 vCPUs (AMD EPYC).", "r²SCAN single point with band energies (12 atoms, 168 k-points, bands at 160 k-points): 16 s on 16 vCPUs (AMD EPYC).", "r²SCAN single point with density of states (12 atoms, 72 k-points, 576-point k-mesh for the density of states): 12 s on 16 vCPUs (AMD EPYC).", "r²SCAN+SOC single point with density of states (12 atoms, 72 k-points, 576-point k-mesh for the density of states): 49 s on 16 vCPUs (AMD EPYC).", "Together these used 41 vCPU-minutes."]}}